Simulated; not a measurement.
{"formula": "Sr2Ga3Al", "space_group": "Fmmm", "property": "Bader charges", "method": {"name": "r²SCAN, with Bader's analysis of the density", "program": "our DFT code", "known_error": "In our tests on over 100 crystals, our DFT code's and VASP's mean charges of an element differed by 0.01 e in the median, and by about 0.3 e at most, in perchlorates, where our DFT code's match a calculation with all the electrons."}, "notes": ["A Bader charge is not an oxidation state: in a salt it's usually smaller, and in an alloy it also counts how the atoms share the space.", "Our own script averages the atoms' charges, and gives any maximum of the density on a bond between two like atoms of a non-metal or metalloid to those atoms.", "Electrons between the atoms, as in an electride, count as an atom's unless the density has a maximum there."], "structure": {"cell": {"a": 8.7, "b": 9.624, "c": 15.055}, "sites": [["Sr", "8f", 0.25, 0.25, 0.25], ["Sr", "8h", 0, 0.2467, 0], ["Ga", "8i", 0, 0, 0.1657], ["Ga", "16n", 0.2486, 0, 0.0827], ["Al", "8i", 0, 0, 0.3336]], "relaxed_in": "r²SCAN", "starting_structure": "a calculated one from the Alexandria database"}, "values": {"mean_charges_e": {"Sr": 1.38, "Ga": -1.12, "Al": 0.6}, "mean_basin_volumes_Å3": {"Sr": 21.2, "Ga": 31.5, "Al": 20.7}}, "ground_state": {"method": "r²SCAN", "program": "our DFT code", "energy_above_hull_meV_per_atom": 3, "magnetic_order": "none"}, "run_times": {"this_property": ["Our DFT code, r²SCAN single point with Bader charges (12 atoms, 288 k-points): 14 s on 16 vCPUs (AMD EPYC)."]}}